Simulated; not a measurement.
{"material": "amorphous In₂₀Ge₁₄Se₅₀S₁₆", "nominal_atomic_percent": {"Ge": 14.0, "In": 20.0, "S": 16.0, "Se": 50.0}, "how_its_cells_were_made": "A learned potential (a NEP) cooled 6 melts of about 100 atoms (starting temperature 1200 K) at 0.7 K/ps, under 0.3 GPa, and another, PET-MAD, annealed them. VASP, in r²SCAN+rVV10 without spin, then relaxed each glass's atoms and volume at 0 K. The melts were cooled under a load, which was chosen to bring six trial glasses near their measured densities. So fast a quench leaves more disorder than a real glass has, and the composition may really crystallise or unmix.", "cell": "Number 4 of 6. One cell's values scatter about the glass's.", "atoms_in_the_cell": {"Ge": 14, "In": 20, "S": 16, "Se": 50}, "structure": {"method": "A learned potential's quench, last relaxed in r²SCAN+rVV10 by our DFT code.", "cubic_cell_side_angstrom": 14.09, "positions_angstrom": {"Ge": [[1.97, 10.04, 3.09], [0.69, 8.83, 6.28], [0.26, 2.24, 4.85], [0.08, 5.25, 6.62], [12.86, 11.77, 3.01], [9.82, 1.59, 1.61], [2.63, 1.27, 2.46], [4.89, 0.7, 9.67], [2.29, 5.0, 13.31], [13.36, 13.67, 10.73], [11.47, 7.53, 6.46], [8.12, 6.71, 2.7], [4.99, 9.05, 5.35], [11.0, 8.47, 9.8]], "In": [[2.05, 1.75, 12.68], [6.19, 2.61, 2.65], [0.14, 12.55, 6.14], [8.51, 9.11, 0.6], [13.26, 5.34, 13.04], [7.77, 9.1, 7.61], [7.66, 2.27, 7.35], [4.03, 2.18, 6.41], [5.01, 6.17, 6.89], [7.56, 13.0, 14.05], [13.26, 8.83, 0.76], [6.97, 7.2, 10.39], [8.45, 10.61, 11.04], [4.25, 4.03, 10.16], [0.75, 12.14, 13.98], [8.27, 0.25, 4.3], [5.23, 6.15, 13.27], [12.34, 1.92, 7.84], [9.05, 5.06, 13.63], [11.45, 2.01, 12.29]], "S": [[1.6, 9.9, 0.82], [1.06, 7.02, 7.59], [0.45, 1.32, 2.82], [6.53, 8.38, 13.2], [9.29, 13.53, 2.06], [12.11, 12.83, 4.8], [8.8, 2.6, 3.32], [0.99, 11.99, 3.52], [9.54, 8.02, 5.41], [3.99, 3.57, 12.72], [11.17, 6.67, 8.5], [0.86, 3.51, 0.09], [3.53, 4.31, 7.74], [7.39, 8.77, 2.74], [3.25, 6.46, 0.56], [7.2, 5.16, 12.03]], "Se": [[11.05, 4.64, 11.89], [3.75, 0.14, 4.34], [6.35, 9.75, 9.78], [9.99, 6.94, 1.13], [8.89, 5.97, 4.82], [7.47, 6.42, 7.93], [9.44, 3.85, 8.38], [9.98, 10.38, 8.74], [6.47, 2.46, 9.88], [11.86, 2.37, 0.91], [9.43, 7.95, 11.47], [12.79, 13.39, 8.41], [4.16, 10.57, 3.7], [13.54, 6.37, 1.24], [4.96, 14.05, 7.48], [6.18, 3.34, 5.4], [9.46, 11.13, 13.5], [2.72, 1.57, 10.05], [1.14, 5.84, 11.44], [2.8, 14.04, 0.4], [3.69, 3.32, 2.24], [5.84, 13.99, 3.14], [1.46, 4.29, 4.87], [12.6, 12.81, 0.9], [12.06, 2.26, 5.27], [5.63, 11.52, 0.86], [5.15, 6.88, 4.41], [5.29, 13.06, 11.23], [12.45, 5.9, 5.13], [6.88, 5.07, 1.51], [10.28, 1.87, 9.45], [4.37, 6.62, 10.67], [6.51, 1.53, 14.07], [1.15, 8.07, 4.05], [8.92, 0.08, 6.7], [1.77, 10.76, 7.08], [1.15, 12.41, 11.41], [13.15, 8.74, 10.77], [4.11, 8.58, 7.48], [11.23, 13.51, 11.8], [6.82, 10.54, 5.72], [1.48, 0.86, 6.36], [5.35, 10.28, 12.99], [13.84, 1.88, 11.19], [11.93, 9.64, 2.84], [7.64, 13.3, 11.31], [13.86, 3.91, 8.53], [12.56, 9.59, 6.64], [12.57, 10.05, 12.65], [8.71, 2.22, 13.66]]}}, "density": {"method": "The volume that VASP's r²SCAN+rVV10 gave after the learned potential's quench.", "known_error": "It was about 4% under the measured density in 32 chalcogenide glasses and films.", "g_per_cm3": 4.61}, "thermal_conductivity": {"method": "Calculated by the harmonic theory of Allen and Feldman, in r²SCAN+rVV10 without spin, by our plane-wave PAW DFT code. That relaxed the cell's atoms again at its volume, to 0.003 eV/Å, and found its force constants by perturbation theory, at 300 eV and Γ. They were interpolated to 4×4×4 wavevectors, with the long-ranged forces of the Born charges. A mode's diffusivity sums its couplings to the others by the heat flux, and we gave that sum's delta function a Gaussian's standard deviation of 0.45 meV, which is four spacings of the lower half of the modes. The modes have Bose–Einstein statistics, and the structure is frozen at every temperature. Anharmonicity, the long free paths of sound waves, any electrons' heat and a film's interfaces are left out.", "known_error": "It usually reads low, and it failed its check on changes. For about 35 chalcogenide glasses and films at room temperature, it gave a median of about 0.75 of the measured value, and 0.6 to 1.15 for eight in ten. Most bulk selenides read about 0.7, as did Ge₂Sb₂Te₅, the best-measured film, while one laboratory's films and two Te-rich glasses mostly read high. It followed the changes among bulk Ge–Ga–Se glasses, but among like tellurides it did worse than assuming none. Other temperatures are unchecked, and many such glasses soften or crystallise below 600 K.", "at_300_k_w_per_m_k": 0.17, "along_x_y_and_z_at_300_k_w_per_m_k": [0.162, 0.168, 0.179], "by_temperature_w_per_m_k": {"100 K": 0.149, "150 K": 0.161, "200 K": 0.166, "250 K": 0.168, "300 K": 0.17, "400 K": 0.171, "500 K": 0.172, "600 K": 0.172}}, "dielectric_response": {"method": "Perturbation theory in r²SCAN+rVV10 by our DFT code, on one shifted k-point, with the ions' part from the harmonic modes at Γ. One soft mode can dominate that part in a cell.", "known_error": "These weren't checked against measurements, and defect levels in a quenched cell's gap can inflate them. In 99 chalcogenide cells the electronic constant was a median 6% above that of a method in VASP, and the static one 9%.", "electronic_dielectric_constant": 6.98, "static_dielectric_constant": 14.9, "mean_born_charges_e": {"Ge": 2.63, "In": 3.05, "S": -1.74, "Se": -1.4}}, "run_times": ["r²SCAN+rVV10 relaxation, perturbation theory with a field and Allen–Feldman sums in our DFT code (100 atoms): 845 s on 16 vCPUs (AMD EPYC)."]}